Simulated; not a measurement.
{"material": "amorphous Nb₀.₆Hf₀.₄O₂.₃ on InGaAs₂", "family": "amorphous insulators on silicon, germanium and other cubic channels", "design": {"channel": "InGaAs2", "host": "Nb", "guest": "Hf", "share": 0.4, "nitrogen": 0}, "what": "one periodic stack of amorphous Nb₀.₆Hf₀.₄O₂.₃ and InGaAs₂(001), with two interfaces", "formula": "Ga24Hf16In24Nb24As40O104", "method": "A stack is periodic, with two abrupt interfaces on InGaAs₂(001), and has no native oxide, interlayer, hydrogen or fixed charge. Both of the channel's faces end in Ga and In. The insulator has just enough extra anions to take the electrons of the faces' cut bonds. The channel is an unstrained, ordered cell of eight atoms, and not a random alloy. The insulator was melted and quenched between the faces by the learned potential PET-MAD, with every mass set to 25 u, under restraints that keep the channel whole, its back bonds free of anions, the anions apart and the film unpolarised. Then r²SCAN relaxed it for up to about eight steps at one k-point, with the channel's inner planes held, and lined up the two sides by the potentials at their atoms. The insulator's edges are medians over 6 cells of the glass alone, which PET-MAD quenched and r²SCAN relaxed. They are from PBE0 with 1/ε∞ of exact exchange, in one snapshot of PET-MAD's zero-point and 300 K vibrations. The channel's edges are HSE06's at r²SCAN's lattice, with the valence edge raised as spin–orbit coupling raises r²SCAN's. The code is our DFT code, but for the channel's lattice and spin–orbit shift and the glass's ε∞, which are VASP's.", "check_against_measurements": {"summary": "This method failed its check, against internal photoemission from one group on 12 channels and photoemission from seven groups on silicon. Between channels, a change in the insulator's conduction edge over the channel's valence edge was 0.68 eV off (root mean square), where 0.5 was allowed and predicting no change gives 0.70. A change of insulator was 0.69 eV off for electrons, against 0.64, and 0.87 for holes, against 0.92. Without silica, both were about twice as far off as predicting no change. Against internal photoemission, the conduction edges of insulators other than silica lay 0.5 eV too low on silicon, on average, and 0.5 eV too high on germanium. Barriers for holes were 0.7 eV too high on average, and Al₂O₃'s and HfO₂'s on silicon 0.9 to 2.3 eV too high. Nine of the alloy channels weren't compared, SiGe among them. The channel's gap, which the barrier for electrons subtracts, is unchecked, as are the density, the permittivity and the bonds.", "properties": {}}, "caveats": ["The potential feels no long-range field, and it sets where the ions near the interface end up, and so the interface's dipole. Melting eight pairs again in r²SCAN moved their mean barriers by up to 0.7 eV, and the standard errors leave that out.", "A stack has a gap if r²SCAN gives it over 0.3 eV at its one k-point. The others are averaged in, and the mean is unsound if they are the majority.", "By our own rule, a cell is partly crystallised if its cations' strongest Bragg peak is over half a perfect crystal's. Glassy ones have 0.15 to 0.4 of it, and some lie between.", "The hybrid's gaps of these glasses can miss those of real films by about 2 eV either way. Silica's is 9.9 eV against a measured 8.9 (Afanas'ev and Stesmans, 2000)."], "this_stack": {"electron_barrier_ev": 1.538, "hole_barrier_ev": 3.152, "r2scan_gap_at_one_k_point_ev": 1.387}, "mean_of_all_stacks": {"electron_barrier_ev": 1.423, "hole_barrier_ev": 3.266, "percent_with_a_gap": 100.0}, "partly_crystallised": false, "strongest_bragg_peak_of_the_cations": 0.185, "mean_atom_of_the_channel_faces": {"bonds_to_insulator_anions": 2.25, "bonds_to_insulator_cations": 0.125, "bonds_along_the_face": 0.0, "share_with_under_four_bonds": 0.0}, "largest_force_left_ev_angstrom": 0.053, "quench_ps": 13.8, "structure_from_learned_potential": {"lattice_angstrom": [[11.782, 0.0, 0.0], [0.0, 11.782, 0.0], [0.0, 0.0, 33.558]], "sites_fractional": [["Ga", 0.9604, 0.0043, 0.4381], ["In", 0.2753, 0.2637, 0.4369], ["Ga", 0.9978, 0.482, 0.433], ["In", 0.2088, 0.7169, 0.4472], ["Ga", 0.5132, 0.9827, 0.4255], ["In", 0.7846, 0.2873, 0.4388], ["Ga", 0.4589, 0.4817, 0.4477], ["In", 0.7813, 0.7631, 0.4481], ["As", 0.1203, 0.3612, 0.3913], ["As", 0.3957, 0.1269, 0.3937], ["As", 0.1074, 0.8771, 0.4013], ["As", 0.3782, 0.6294, 0.4007], ["As", 0.6048, 0.3765, 0.4019], ["As", 0.8782, 0.1378, 0.3907], ["As", 0.6391, 0.8583, 0.3901], ["As", 0.8883, 0.6293, 0.397], ["Ga", 0.0018, 0.2473, 0.3481], ["In", 0.246, 0.9967, 0.3537], ["Ga", 0.0006, 0.7539, 0.3523], ["In", 0.2535, 0.5026, 0.3524], ["Ga", 0.5076, 0.2551, 0.351], ["In", 0.7517, 0.0026, 0.349], ["Ga", 0.5008, 0.7471, 0.3521], ["In", 0.7442, 0.5022, 0.3546], ["As", 0.1151, 0.125, 0.3072], ["As", 0.385, 0.375, 0.3072], ["As", 0.1151, 0.625, 0.3072], ["As", 0.385, 0.875, 0.3072], ["As", 0.6151, 0.125, 0.3072], ["As", 0.885, 0.375, 0.3072], ["As", 0.6151, 0.625, 0.3072], ["As", 0.885, 0.875, 0.3072], ["Ga", 0.0, 0.0, 0.2633], ["In", 0.25, 0.25, 0.2633], ["Ga", 0.0, 0.5, 0.2633], ["In", 0.25, 0.75, 0.2633], ["Ga", 0.5, 0.0, 0.2633], ["In", 0.75, 0.25, 0.2633], ["Ga", 0.5, 0.5, 0.2633], ["In", 0.75, 0.75, 0.2633], ["As", 0.1151, 0.375, 0.2194], ["As", 0.385, 0.125, 0.2194], ["As", 0.1151, 0.875, 0.2194], ["As", 0.385, 0.625, 0.2194], ["As", 0.6151, 0.375, 0.2194], ["As", 0.885, 0.125, 0.2194], ["As", 0.6151, 0.875, 0.2194], ["As", 0.885, 0.625, 0.2194], ["Ga", 0.0, 0.25, 0.1755], ["In", 0.25, 0.0, 0.1755], ["Ga", 0.0, 0.75, 0.1755], ["In", 0.25, 0.5, 0.1755], ["Ga", 0.5, 0.25, 0.1755], ["In", 0.75, 0.0, 0.1755], ["Ga", 0.5, 0.75, 0.1755], ["In", 0.75, 0.5, 0.1755], ["As", 0.1151, 0.125, 0.1317], ["As", 0.385, 0.375, 0.1317], ["As", 0.1151, 0.625, 0.1317], ["As", 0.385, 0.875, 0.1317], ["As", 0.6151, 0.125, 0.1317], ["As", 0.885, 0.375, 0.1317], ["As", 0.6151, 0.625, 0.1317], ["As", 0.885, 0.875, 0.1317], ["Ga", 0.9999, 0.0023, 0.0863], ["In", 0.2534, 0.2443, 0.0878], ["Ga", 0.9991, 0.5029, 0.0921], ["In", 0.2565, 0.7439, 0.0853], ["Ga", 0.4998, 0.0002, 0.0888], ["In", 0.7449, 0.252, 0.0836], ["Ga", 0.5014, 0.4998, 0.086], ["In", 0.7465, 0.7539, 0.0896], ["As", 0.1307, 0.3964, 0.0516], ["As", 0.3783, 0.1069, 0.0434], ["As", 0.1087, 0.8644, 0.0423], ["As", 0.4013, 0.6275, 0.0381], ["As", 0.6012, 0.3738, 0.037], ["As", 0.8883, 0.1293, 0.038], ["As", 0.6144, 0.8784, 0.0458], ["As", 0.8685, 0.6098, 0.0521], ["Ga", 0.9934, 0.2988, 0.0107], ["In", 0.2422, 0.982, 0.9969], ["Ga", 0.9645, 0.7441, 0.0096], ["In", 0.2763, 0.4876, 0.9959], ["Ga", 0.4555, 0.2549, 0.999], ["In", 0.7592, 0.9754, 0.9994], ["Ga", 0.55, 0.733, 0.9958], ["In", 0.7416, 0.5069, 0.9957], ["O", 0.4245, 0.9867, 0.745], ["O", 0.7252, 0.3616, 0.7725], ["O", 0.8455, 0.7055, 0.5081], ["O", 0.1671, 0.5396, 0.9458], ["O", 0.5343, 0.4774, 0.4955], ["O", 0.2441, 0.3697, 0.901], ["O", 0.865, 0.7162, 0.7592], ["O", 0.0845, 0.3419, 0.9655], ["O", 0.6549, 0.5369, 0.864], ["O", 0.4251, 0.1626, 0.5495], ["O", 0.9773, 0.6592, 0.9626], ["Nb", 0.9392, 0.245, 0.8745], ["Nb", 0.2756, 0.3483, 0.715], ["O", 0.679, 0.0948, 0.5521], ["O", 0.5477, 0.651, 0.549], ["Nb", 0.8361, 0.8071, 0.6369], ["O", 0.1605, 0.2431, 0.7298], ["Nb", 0.546, 0.1658, 0.5778], ["O", 0.0764, 0.6233, 0.8187], ["O", 0.3392, 0.7258, 0.604], ["O", 0.1795, 0.1295, 0.9736], ["O", 0.6893, 0.5805, 0.7424], ["O", 0.4928, 0.4833, 0.5933], ["O", 0.4571, 0.9959, 0.8891], ["O", 0.093, 0.0986, 0.5621], ["Nb", 0.2897, 0.5224, 0.9044], ["O", 0.3953, 0.5415, 0.9413], ["Hf", 0.83, 0.4823, 0.7584], ["Nb", 0.1162, 0.1787, 0.5117], ["O", 0.8902, 0.891, 0.9109], ["O", 0.5316, 0.0111, 0.6053], ["O", 0.7456, 0.7502, 0.6849], ["Nb", 0.8005, 0.0127, 0.9005], ["Hf", 0.9942, 0.4909, 0.947], ["O", 0.4933, 0.7468, 0.8632], ["O", 0.5883, 0.2324, 0.8667], ["O", 0.8777, 0.8928, 0.8153], ["O", 0.1222, 0.3396, 0.5121], ["O", 0.392, 0.4774, 0.8569], ["O", 0.5733, 0.4408, 0.6863], ["O", 0.32, 0.7922, 0.7774], ["Hf", 0.6748, 0.2529, 0.8144], ["O", 0.8974, 0.4108, 0.9891], ["O", 0.2876, 0.6434, 0.4988], ["O", 0.4806, 0.3086, 0.7995], ["O", 0.0638, 0.0593, 0.7836], ["O", 0.3913, 0.2369, 0.7262], ["O", 0.6848, 0.978, 0.9402], ["O", 0.5303, 0.7318, 0.7375], ["O", 0.8936, 0.6707, 0.8757], ["Nb", 0.9969, 0.9696, 0.5742], ["O", 0.0704, 0.8357, 0.5621], ["Nb", 0.2031, 0.4902, 0.5073], ["Hf", 0.3808, 0.6574, 0.5517], ["O", 0.7309, 0.5363, 0.5534], ["O", 0.1216, 0.5514, 0.4589], ["O", 0.257, 0.9242, 0.9371], ["Hf", 0.4294, 0.142, 0.772], ["O", 0.8385, 0.9315, 0.4636], ["O", 0.4169, 0.5973, 0.6766], ["Hf", 0.0334, 0.602, 0.6917], ["O", 0.2471, 0.1524, 0.4868], ["O", 0.2915, 0.8604, 0.8521], ["Nb", 0.1942, 0.2467, 0.9379], ["Nb", 0.3036, 0.6883, 0.6562], ["O", 0.9069, 0.5048, 0.7052], ["O", 0.8364, 0.1643, 0.9154], ["O", 0.5818, 0.1011, 0.7953], ["Nb", 0.2242, 0.7288, 0.8243], ["Hf", 0.5631, 0.8578, 0.905], ["O", 0.2903, 0.1408, 0.8037], ["O", 0.8471, 0.5573, 0.8133], ["O", 0.3867, 0.458, 0.7418], ["O", 0.2912, 0.5025, 0.5523], ["O", 0.3128, 0.3677, 0.6622], ["Nb", 0.4045, 0.8368, 0.7329], ["Nb", 0.7373, 0.0277, 0.5069], ["O", 0.5941, 0.9957, 0.4765], ["Nb", 0.5925, 0.4658, 0.5473], ["O", 0.4287, 0.8735, 0.4528], ["O", 0.7675, 0.1597, 0.4819], ["Hf", 0.8244, 0.7255, 0.9332], ["O", 0.0286, 0.2519, 0.829], ["O", 0.6211, 0.723, 0.477], ["Nb", 0.1271, 0.5215, 0.774], ["Hf", 0.8214, 0.5017, 0.8704], ["O", 0.4912, 0.8602, 0.6747], ["Hf", 0.7197, 0.9872, 0.8022], ["O", 0.0648, 0.7677, 0.4867], ["O", 0.6996, 0.9044, 0.7508], ["O", 0.8518, 0.8298, 0.9847], ["O", 0.8955, 0.4019, 0.4607], ["Nb", 0.5923, 0.8973, 0.6355], ["O", 0.6852, 0.9724, 0.8619], ["Nb", 0.0196, 0.9803, 0.827], ["O", 0.4119, 0.8171, 0.5314], ["O", 0.9205, 0.0722, 0.8589], ["Nb", 0.7222, 0.7494, 0.7392], ["O", 0.9384, 0.94, 0.6244], ["O", 0.9999, 0.4333, 0.7768], ["O", 0.6918, 0.7559, 0.8996], ["O", 0.7351, 0.9439, 0.6511], ["Hf", 0.5231, 0.5524, 0.7258], ["O", 0.8016, 0.3306, 0.853], ["O", 0.8798, 0.9857, 0.5406], ["O", 0.0813, 0.8241, 0.8227], ["O", 0.071, 0.5768, 0.5365], ["O", 0.8172, 0.5411, 0.9316], ["O", 0.2459, 0.6563, 0.8732], ["O", 0.2834, 0.8011, 0.6956], ["O", 0.6667, 0.8711, 0.5315], ["Nb", 0.2806, 0.9814, 0.8881], ["Hf", 0.4732, 0.3956, 0.6432], ["Nb", 0.5862, 0.6509, 0.8347], ["O", 0.5253, 0.1927, 0.956], ["O", 0.7901, 0.1342, 0.8016], ["O", 0.8655, 0.7441, 0.5841], ["O", 0.6844, 0.7434, 0.8083], ["O", 0.3236, 0.3209, 0.9776], ["O", 0.0832, 0.6552, 0.7437], ["O", 0.1691, 0.6136, 0.6526], ["Hf", 0.714, 0.7118, 0.5511], ["O", 0.5182, 0.2457, 0.6269], ["Hf", 0.147, 0.2139, 0.7879], ["O", 0.3103, 0.1514, 0.9021], ["Nb", 0.5283, 0.8408, 0.4956], ["O", 0.6827, 0.666, 0.9778], ["O", 0.2343, 0.3759, 0.7896], ["Hf", 0.4844, 0.1611, 0.9023], ["O", 0.5095, 0.5587, 0.7931], ["O", 0.0181, 0.1083, 0.4774], ["Nb", 0.9976, 0.7129, 0.53], ["O", 0.4934, 0.8124, 0.9541], ["O", 0.0681, 0.2076, 0.9057], ["O", 0.1619, 0.4743, 0.7178], ["O", 0.2744, 0.5866, 0.798], ["Hf", 0.926, 0.7169, 0.8185], ["O", 0.9536, 0.7304, 0.6622], ["O", 0.6156, 0.3129, 0.5563], ["O", 0.1369, 0.0148, 0.865], ["O", 0.6692, 0.7711, 0.6094], ["O", 0.9641, 0.4116, 0.8942], ["Nb", 0.3908, 0.4402, 0.8039], ["O", 0.3202, 0.4135, 0.4689]]}, "structure_after_r2scan": {"lattice_angstrom": [[11.782, 0.0, 0.0], [0.0, 11.782, 0.0], [0.0, 0.0, 33.558]], "sites_fractional": [["Ga", 0.958, 0.0034, 0.4374], ["In", 0.2759, 0.2657, 0.4368], ["Ga", 0.9969, 0.4823, 0.4322], ["In", 0.2084, 0.7187, 0.4464], ["Ga", 0.5105, 0.9847, 0.425], ["In", 0.7826, 0.288, 0.4379], ["Ga", 0.4556, 0.4871, 0.4474], ["In", 0.7729, 0.7644, 0.4476], ["As", 0.1198, 0.3602, 0.3915], ["As", 0.395, 0.1294, 0.3932], ["As", 0.1055, 0.8775, 0.401], ["As", 0.3769, 0.6327, 0.4], ["As", 0.6025, 0.3777, 0.4021], ["As", 0.8772, 0.1384, 0.3902], ["As", 0.6363, 0.8603, 0.3894], ["As", 0.8865, 0.6315, 0.3974], ["Ga", 0.0019, 0.2473, 0.348], ["In", 0.2454, 0.997, 0.3539], ["Ga", 0.9999, 0.7537, 0.3522], ["In", 0.2534, 0.5023, 0.3526], ["Ga", 0.5079, 0.2561, 0.3506], ["In", 0.7514, 0.0027, 0.3487], ["Ga", 0.4998, 0.747, 0.3517], ["In", 0.7442, 0.5023, 0.3551], ["As", 0.1151, 0.125, 0.3072], ["As", 0.385, 0.375, 0.3072], ["As", 0.1151, 0.625, 0.3072], ["As", 0.385, 0.875, 0.3072], ["As", 0.6151, 0.125, 0.3072], ["As", 0.885, 0.375, 0.3072], ["As", 0.6151, 0.625, 0.3072], ["As", 0.885, 0.875, 0.3072], ["Ga", 0.0, 0.0, 0.2633], ["In", 0.25, 0.25, 0.2633], ["Ga", 0.0, 0.5, 0.2633], ["In", 0.25, 0.75, 0.2633], ["Ga", 0.5, 0.0, 0.2633], ["In", 0.75, 0.25, 0.2633], ["Ga", 0.5, 0.5, 0.2633], ["In", 0.75, 0.75, 0.2633], ["As", 0.1151, 0.375, 0.2194], ["As", 0.385, 0.125, 0.2194], ["As", 0.1151, 0.875, 0.2194], ["As", 0.385, 0.625, 0.2194], ["As", 0.6151, 0.375, 0.2194], ["As", 0.885, 0.125, 0.2194], ["As", 0.6151, 0.875, 0.2194], ["As", 0.885, 0.625, 0.2194], ["Ga", 0.0, 0.25, 0.1755], ["In", 0.25, 0.0, 0.1755], ["Ga", 0.0, 0.75, 0.1755], ["In", 0.25, 0.5, 0.1755], ["Ga", 0.5, 0.25, 0.1755], ["In", 0.75, 0.0, 0.1755], ["Ga", 0.5, 0.75, 0.1755], ["In", 0.75, 0.5, 0.1755], ["As", 0.1151, 0.125, 0.1317], ["As", 0.385, 0.375, 0.1317], ["As", 0.1151, 0.625, 0.1317], ["As", 0.385, 0.875, 0.1317], ["As", 0.6151, 0.125, 0.1317], ["As", 0.885, 0.375, 0.1317], ["As", 0.6151, 0.625, 0.1317], ["As", 0.885, 0.875, 0.1317], ["Ga", 0.9994, 0.0024, 0.0862], ["In", 0.2531, 0.244, 0.088], ["Ga", 0.9991, 0.5028, 0.0917], ["In", 0.2558, 0.7445, 0.0855], ["Ga", 0.4998, 0.9994, 0.0888], ["In", 0.7463, 0.2504, 0.0838], ["Ga", 0.5012, 0.4997, 0.0859], ["In", 0.7462, 0.7541, 0.0897], ["As", 0.1309, 0.3962, 0.051], ["As", 0.3773, 0.1056, 0.0434], ["As", 0.1067, 0.8631, 0.0421], ["As", 0.4007, 0.6279, 0.0381], ["As", 0.6012, 0.3719, 0.0373], ["As", 0.8884, 0.128, 0.037], ["As", 0.6124, 0.8763, 0.0452], ["As", 0.8682, 0.6099, 0.0514], ["Ga", 0.9926, 0.2986, 0.0105], ["In", 0.2412, 0.9808, 0.9972], ["Ga", 0.9624, 0.7443, 0.0086], ["In", 0.2762, 0.4861, 0.996], ["Ga", 0.4559, 0.2523, 0.9997], ["In", 0.7571, 0.9744, 0.9992], ["Ga", 0.55, 0.731, 0.9952], ["In", 0.7418, 0.505, 0.9959], ["O", 0.4186, 0.986, 0.7476], ["O", 0.7235, 0.362, 0.7721], ["O", 0.8385, 0.712, 0.5088], ["O", 0.1668, 0.5407, 0.9453], ["O", 0.5294, 0.4845, 0.4959], ["O", 0.2462, 0.3694, 0.9014], ["O", 0.8635, 0.7164, 0.7591], ["O", 0.0855, 0.3423, 0.9651], ["O", 0.6547, 0.5317, 0.8634], ["O", 0.4293, 0.1613, 0.5496], ["O", 0.9746, 0.6583, 0.9617], ["Nb", 0.9404, 0.243, 0.8752], ["Nb", 0.2751, 0.346, 0.7149], ["O", 0.677, 0.0955, 0.551], ["O", 0.5488, 0.6592, 0.5479], ["Nb", 0.8417, 0.8131, 0.6386], ["O", 0.1576, 0.2437, 0.7289], ["Nb", 0.5499, 0.1718, 0.5777], ["O", 0.0757, 0.6224, 0.8182], ["O", 0.3368, 0.7228, 0.6033], ["O", 0.1782, 0.1269, 0.9727], ["O", 0.689, 0.5796, 0.7416], ["O", 0.4873, 0.4912, 0.5912], ["O", 0.4558, 0.9942, 0.889], ["O", 0.0903, 0.1022, 0.5604], ["Nb", 0.2898, 0.5222, 0.905], ["O", 0.3959, 0.5384, 0.9418], ["Hf", 0.8292, 0.4816, 0.7583], ["Nb", 0.114, 0.1805, 0.5101], ["O", 0.8886, 0.8886, 0.9097], ["O", 0.5395, 0.0226, 0.6097], ["O", 0.7436, 0.754, 0.6852], ["Nb", 0.7997, 0.0109, 0.9004], ["Hf", 0.9934, 0.4904, 0.9464], ["O", 0.4895, 0.7465, 0.8625], ["O", 0.5874, 0.2305, 0.8667], ["O", 0.8774, 0.8922, 0.8145], ["O", 0.1205, 0.3422, 0.5095], ["O", 0.3919, 0.4781, 0.8567], ["O", 0.5743, 0.4435, 0.6848], ["O", 0.3186, 0.7871, 0.7765], ["Hf", 0.6746, 0.254, 0.8145], ["O", 0.8971, 0.4089, 0.9881], ["O", 0.2888, 0.6421, 0.4971], ["O", 0.4803, 0.3089, 0.7993], ["O", 0.0658, 0.0566, 0.7832], ["O", 0.3899, 0.2351, 0.7267], ["O", 0.6829, 0.976, 0.9395], ["O", 0.5279, 0.7298, 0.7367], ["O", 0.893, 0.6687, 0.8751], ["Nb", 0.9968, 0.9735, 0.5734], ["O", 0.0681, 0.8401, 0.5597], ["Nb", 0.199, 0.4918, 0.506], ["Hf", 0.3808, 0.6561, 0.5505], ["O", 0.7303, 0.5432, 0.5549], ["O", 0.1212, 0.5541, 0.4576], ["O", 0.2564, 0.9221, 0.9368], ["Hf", 0.4282, 0.1433, 0.7732], ["O", 0.8355, 0.9318, 0.4634], ["O", 0.4144, 0.592, 0.6746], ["Hf", 0.0334, 0.6002, 0.6922], ["O", 0.2468, 0.1546, 0.4863], ["O", 0.2893, 0.8618, 0.8511], ["Nb", 0.1964, 0.2474, 0.9388], ["Nb", 0.3003, 0.6845, 0.6549], ["O", 0.9072, 0.503, 0.7052], ["O", 0.8388, 0.1623, 0.9156], ["O", 0.5813, 0.1012, 0.7954], ["Nb", 0.224, 0.7293, 0.8243], ["Hf", 0.562, 0.8562, 0.9042], ["O", 0.2882, 0.144, 0.8045], ["O", 0.8476, 0.5558, 0.8128], ["O", 0.3876, 0.4565, 0.7412], ["O", 0.2831, 0.5058, 0.552], ["O", 0.3115, 0.3657, 0.662], ["Nb", 0.404, 0.8377, 0.7325], ["Nb", 0.7339, 0.0271, 0.5053], ["O", 0.591, 0.9965, 0.4757], ["Nb", 0.5925, 0.472, 0.5468], ["O", 0.4234, 0.8795, 0.4526], ["O", 0.7657, 0.1586, 0.4806], ["Hf", 0.821, 0.7234, 0.9327], ["O", 0.0263, 0.2485, 0.8285], ["O", 0.6078, 0.7242, 0.472], ["Nb", 0.1265, 0.5201, 0.7742], ["Hf", 0.8214, 0.4989, 0.8698], ["O", 0.4966, 0.8738, 0.6787], ["Hf", 0.7198, 0.9904, 0.802], ["O", 0.0594, 0.7685, 0.4842], ["O", 0.6957, 0.9035, 0.7517], ["O", 0.8501, 0.8301, 0.9835], ["O", 0.8945, 0.4013, 0.4598], ["Nb", 0.5995, 0.9088, 0.6395], ["O", 0.6853, 0.9717, 0.8612], ["Nb", 0.019, 0.9801, 0.827], ["O", 0.4038, 0.8159, 0.5302], ["O", 0.9164, 0.0715, 0.8578], ["Nb", 0.7203, 0.7492, 0.7396], ["O", 0.9452, 0.9414, 0.6246], ["O", 0.0004, 0.43, 0.7768], ["O", 0.6892, 0.7522, 0.8976], ["O", 0.7448, 0.9511, 0.6542], ["Hf", 0.5229, 0.5515, 0.7251], ["O", 0.8014, 0.3281, 0.8529], ["O", 0.8758, 0.9854, 0.5413], ["O", 0.08, 0.8234, 0.8233], ["O", 0.0671, 0.5818, 0.5343], ["O", 0.8163, 0.539, 0.9306], ["O", 0.2456, 0.6552, 0.8724], ["O", 0.2875, 0.7999, 0.6937], ["O", 0.6633, 0.8691, 0.5292], ["Nb", 0.2788, 0.9813, 0.8883], ["Hf", 0.4691, 0.4052, 0.6423], ["Nb", 0.5846, 0.6482, 0.8357], ["O", 0.5241, 0.1901, 0.9562], ["O", 0.7897, 0.137, 0.8002], ["O", 0.866, 0.7475, 0.5864], ["O", 0.6813, 0.7373, 0.8077], ["O", 0.3233, 0.3185, 0.9777], ["O", 0.0823, 0.6551, 0.7437], ["O", 0.1652, 0.6112, 0.6514], ["Hf", 0.714, 0.7178, 0.554], ["O", 0.5196, 0.2579, 0.6256], ["Hf", 0.1442, 0.2137, 0.7873], ["O", 0.3098, 0.1498, 0.9023], ["Nb", 0.5227, 0.8396, 0.4949], ["O", 0.6824, 0.6642, 0.9764], ["O", 0.2343, 0.3744, 0.7883], ["Hf", 0.484, 0.1592, 0.9026], ["O", 0.5097, 0.5575, 0.7931], ["O", 0.0176, 0.1062, 0.4763], ["Nb", 0.9936, 0.7175, 0.528], ["O", 0.4937, 0.8097, 0.9531], ["O", 0.0697, 0.2086, 0.9052], ["O", 0.1621, 0.475, 0.7179], ["O", 0.2735, 0.5832, 0.798], ["Hf", 0.9255, 0.7165, 0.8186], ["O", 0.9544, 0.734, 0.6648], ["O", 0.6158, 0.3195, 0.5548], ["O", 0.1336, 0.0135, 0.8657], ["O", 0.6681, 0.7841, 0.6108], ["O", 0.9647, 0.4108, 0.8936], ["Nb", 0.3898, 0.4413, 0.8038], ["O", 0.3191, 0.4155, 0.4681]]}, "definitions": "The barrier for holes is the channel's valence edge less the insulator's, and that for electrons is the insulator's conduction edge less the channel's. By our own rule, the glass's valence edge passes over one filled level for every 20 anions, which in oxides usually puts it 0.2 to 0.7 eV under the highest, and with nitrogen can put it further. Its conduction edge passes over up to as many empty levels that are spread over fewer than ten atoms.", "run_times": ["r²SCAN and HSE06 on the channel's crystal in our DFT code (8 atoms): 279 s on 16 vCPUs (AMD EPYC).", "melt, quench and vibrations of the glass with PET-MAD, 6 runs (99 atoms): 2,102 to 2,988 s each on 4 vCPUs (AMD EPYC).", "r²SCAN relaxation of the glass in our DFT code, 6 runs (99 atoms): 211 to 707 s each on 16 vCPUs (AMD EPYC, Intel Xeon).", "levels of the glass in our DFT code, once with HSE06 and twice with dielectric-dependent PBE0, 6 runs (99 atoms): 361 to 695 s each on 16 vCPUs (AMD EPYC, Intel Xeon).", "melt and quench of the insulator on the channel with PET-MAD, 10 runs (232 atoms): 869 to 1,632 s each on 16 vCPUs (AMD EPYC).", "r²SCAN relaxation of the stack in our DFT code, 10 runs (232 atoms): 339 to 952 s each on 16 vCPUs (AMD EPYC, Intel Xeon)."]}